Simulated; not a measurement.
{"formula": "Y6CrBi2", "space_group": "P-62m", "property": "plasma frequency and Fermi velocity", "method": {"name": "r²SCAN+rVV10", "program": "The DFT code and BoltzTraP2 26.3.1", "known_error": "In our tests on 28 metals, its plasma frequencies missed the measured ones by 13% in the median and were mostly too high, most of all in the magnets Fe and FeSn, at 1.7 and 2.6 times the measured."}, "notes": ["BoltzTraP2 interpolated the bands from 80 irreducible k-points. The sums over the Fermi surface are at 300 K, without spin–orbit coupling. The plasma frequency is Drude's, unscreened. All electrons are taken to have one mean free path λ, which isn't calculated. Correlations that make electrons heavier are left out.", "These are the figures of the magnetic order that is given, and can change much with that order.", "The remaining notes are on the crystal's structure and ground state.", "r²SCAN+rVV10 can give a metal moments that are too large, or that the real one lacks, and can choose the wrong order."], "structure": {"cell": {"a": 8.327, "c": 4.345}, "sites": [["Y", "3f", 0.4042, 0, 0], ["Y", "3g", 0.7591, 0, 0.5], ["Cr", "1a", 0, 0, 0], ["Bi", "2d", "1/3", "2/3", 0.5]], "relaxed_in": "r²SCAN+rVV10", "starting_structure": "a calculated one from the Alexandria database"}, "values": {"plasma_frequency_eV": 1.88, "rms_fermi_velocity_1e5_m_per_s": 2.76, "resistivity_times_mean_free_path_1e-16_ohm_m2": 40.9, "lowest_plasma_frequency_eV": 1.46, "highest_plasma_frequency_eV": 2.51, "resistivity_times_mean_free_path_along_best_axis_1e-16_ohm_m2": 21.3, "resistivity_times_mean_free_path_along_worst_axis_1e-16_ohm_m2": 75.9, "spin_polarisation_of_current_percent": 48}, "ground_state": {"method": "r²SCAN+rVV10", "program": "dft", "energy_above_hull_meV_per_atom": 0, "magnetic_order": "ferrimagnetic"}, "notes_on_the_results": {"notes": ["The plasma frequency is 1.46 eV in the ab plane and 2.51 along c, with a root mean square of 1.88.", "The resistivity times λ is 75.9 × 10⁻¹⁶ Ω m² in the ab plane and 21.3 along c, with a harmonic mean of 40.9.", "The mean plasma frequency is 1.62 eV for the majority spin and 0.95 eV for the minority spin, which add in squares. In these sums the two spins have 0.42 and 0.10 states per eV and atom, with root-mean-square velocities of 2.64 and 3.19 × 10⁵ m/s. With one relaxation time, the current's spin polarisation is 48%, in favour of the majority spin."]}, "run_times": {"this_property": ["r²SCAN+rVV10 single point with band energies, 3 runs (9 atoms, 432 k-points, spin-polarised): from 39 s (bands at 80 k-points) to 91 s (bands at 320 k-points) on 16 vCPUs (Intel Xeon), summing to 2.9 min.", "BoltzTraP2, band interpolation and Boltzmann transport, 2 runs (9 atoms): 3 s (10 bands, 42 irreducible k-points) and 4 s (11 bands, 80 irreducible k-points) on 4 vCPUs (AMD EPYC).", "Together these used 47 vCPU-minutes."]}}